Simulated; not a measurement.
{"formula": "Ni5PtZn6", "space_group": "Cmmm", "property": "orbital make-up of the electronic states", "method": {"name": "r²SCAN, with Löwdin's projections of the states", "program": "our DFT code", "known_error": "In our tests on 61 crystals, our DFT code and VASP agreed within 0.05 eV on a centre and 1 point on a share nine times in ten, but another choice of orbitals often changes a share by 10 to 60% of itself, and typically moves a centre by 0.1 eV, or by 0.3 for an early metal's d and 0.7 for a metal's p."}, "notes": ["Our DFT code projects the states on free atoms' orbitals, made orthogonal by Löwdin's method, and our own script averages over energy, so counts and shares are approximate.", "A shell's centre is the mean energy of the middle 80% of its filled states, over all its element's atoms, and its marks are the means around their 10% and 90% points. Its count includes its share of the bonds, so a formally empty shell has one too.", "In our tests against measurement (in arXiv:1505.05245 and arXiv:2007.11150), r²SCAN put the d states of Zn and Cd 1.6 to 3.2 eV too high.", "Energies are from the Fermi level, and states are counted down to −12 eV, or −17 for Zn 3d. A shell may have gaps between its marks, so its centre is a mean and needn't be a level. Weight in a distant band can pull a mark far out, and the centre too.", "Densities of states are of both spins, and are converged to about 5%, except beside narrow peaks and in dips. Those at the Fermi level are averaged over about 0.1 eV, so beside a steep edge they take in its tail.", "These states are calculated without spin–orbit coupling, which would split Pt 5d."], "caution": "Some of these results are doubtful; see the notes after them.", "values": {"filled_shells": {"Ni 3d": {"electrons_per_atom": 9.1, "centre_eV": -1.69, "lower_mark_eV": -3.3, "upper_mark_eV": -0.9}, "Pt 5d": {"electrons_per_atom": 9.3, "centre_eV": -3.76, "lower_mark_eV": -6.5, "upper_mark_eV": -1.5}, "Zn 3d": {"electrons_per_atom": 10.0, "centre_eV": -7.44, "lower_mark_eV": -7.9, "upper_mark_eV": -6.7}}, "states_at_the_fermi_level_per_eV_per_atom": 0.26, "mean_states_per_eV_per_atom_in_ranges_from_the_fermi_level": {"−1.5 to 0 eV": 1.38, "−0.3 to 0 eV": 0.3, "0 to 0.3 eV": 0.28, "0 to 1.5 eV": 0.33}, "shares_at_the_fermi_level_percent": {"Ni 3d": 50, "Pt 5d": 4, "Zn 3d": 2, "the rest": 44}, "states_at_the_fermi_level_per_eV_per_atom_of_its_element": {"Ni 3d": 0.31, "Pt 5d": 0.14, "Zn 3d": 0.009}}, "structure": {"cell": {"a": 3.845, "b": 11.554, "c": 6.509}, "sites": [["Ni", "2a", 0, 0, 0], ["Ni", "4i", 0, 0.3329, 0], ["Ni", "4j", 0, 0.3308, 0.5], ["Pt", "2d", 0, 0, 0.5], ["Zn", "4l", 0, 0.5, 0.2377], ["Zn", "8n", 0, 0.1701, 0.2443]], "relaxed_in": "r²SCAN", "starting_structure": "a calculated one from the Alexandria database"}, "ground_state": {"method": "r²SCAN", "program": "our DFT code", "energy_above_hull_meV_per_atom": 9, "magnetic_order": "none"}, "notes_on_the_results": {"notes": ["Within 1.5 eV of the Fermi level the density of states, per eV and atom and averaged over about 0.1 eV, is highest (3.38) at −1.10 eV. It stays above half of that from −1.53 to −0.93 eV, which reaches beyond those 1.5 eV. Within 1.5 eV of the Fermi level it is lowest (0.26) at the upper end of that range.", "The rest of the states lies in shells that aren't named, such as most elements' outer s, or in no orbital, as between the atoms. At the Fermi level it is so large that the named shells are a poor description. Most metals' empty p shells aren't projected on, so their neighbours' counts and shares take in part of that weight."]}, "run_times": {"this_property": ["Our DFT code, r²SCAN single point with density of states (12 atoms, 600 k-points, 3,240-point k-mesh for the density of states): 48 s on 16 vCPUs (AMD EPYC)."]}}